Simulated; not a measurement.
{"formula": "Hf2TiNi4As4", "space_group": "Pm", "property": "Bader charges", "method": {"name": "r²SCAN, with Bader's analysis of the density", "program": "our DFT code", "known_error": "In our tests on over 100 crystals, our DFT code's and VASP's mean charges of an element differed by 0.01 e in the median, and by about 0.3 e at most, in perchlorates, where our DFT code's match a calculation with all the electrons."}, "notes": ["Sites are numbered by element in the order of the structure's list, and are given only where an element's atoms differ by 0.05 e or more.", "A Bader charge is not an oxidation state: in a salt it's usually smaller, and in an alloy it also counts how the atoms share the space.", "Our own script averages the atoms' charges, and gives any maximum of the density on a bond between two like atoms of a non-metal or metalloid to those atoms.", "Electrons between the atoms, as in an electride, count as an atom's unless the density has a maximum there.", "The values leave out spin–orbit coupling."], "values": {"mean_charges_e": {"Hf": 1.64, "Ti": 1.46, "Ni": -0.2, "As": -0.98}, "charges_of_unlike_sites_e": {"Ni1": -0.2, "Ni2": -0.08, "Ni3": -0.25, "Ni4": -0.26, "As1": -0.87, "As2": -0.8, "As3": -1.04, "As4": -1.23}, "mean_basin_volumes_Å3": {"Hf": 13.3, "Ti": 10.4, "Ni": 12.8, "As": 20.3}}, "structure": {"cell": {"a": 6.363, "b": 3.74, "c": 7.114, "beta": 90.27}, "sites": [["Hf", "1a", 0, 0, 0], ["Hf", "1a", 0.4941, 0, 0.142], ["Ti", "1b", 0.5482, 0.5, 0.5146], ["Ni", "1a", 0.4092, 0, 0.7629], ["Ni", "1a", 0.8908, 0, 0.3816], ["Ni", "1b", 0.1769, 0.5, 0.2656], ["Ni", "1b", 0.6611, 0.5, 0.8844], ["As", "1a", 0.2598, 0, 0.4606], ["As", "1a", 0.782, 0, 0.6922], ["As", "1b", 0.2811, 0.5, 0.9246], ["As", "1b", 0.7904, 0.5, 0.2089]], "relaxed_in": "r²SCAN", "starting_structure": "a calculated one from the Open Quantum Materials Database"}, "ground_state": {"method": "r²SCAN", "program": "our DFT code", "energy_above_hull_meV_per_atom": 24, "magnetic_order": "none"}, "notes_on_the_results": {"notes": ["The remaining notes are on the crystal's structure and ground state.", "The crystal lies 24 meV per atom above another structure of this formula, one from OQMD in space group Pm too but with its atoms arranged differently."]}, "run_times": {"this_property": ["Our DFT code, r²SCAN single point with Bader charges (11 atoms, 512 k-points): 39 s on 16 vCPUs (AMD EPYC)."]}}